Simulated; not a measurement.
{"formula": "SrCaIrSi", "space_group": "R3m", "property": "one free layer's structure and bands, and the energy to peel it off the crystal", "method": {"name": "r²SCAN+rVV10", "program": "dft", "known_error": "Layers with moments or a Hubbard U are all but untested against measurement, and in our tests of r²SCAN+rVV10 on others its exfoliation energies lay within the wide scatter of measurements for three crystals and 35% under the one measurement for a fourth, and of gapless layers only graphene has been compared, whose work function it put 0.3 eV too low."}, "notes": ["Energies are for each Å² that the layer has in the crystal.", "The layer is polar, so its work functions are for its lower face and then its upper one, by the heights in its structure.", "The layer's values leave out spin–orbit coupling.", "r²SCAN can give a metal moments that the real one lacks, so the layer's may be false, and so may the bands that it has with them.", "The layer was relaxed with about 14 Å of vacuum between its images, keeping its symmetry, and wasn't tested for distortions or unstable vibrations. Its cell is converged to about 0.3% by its stress, with any steps made between relaxations in fixed cells.", "The space group and the ground state are the bulk crystal's, as are the sizes of the errors in the later notes, though their warnings about the method hold for the layer too."], "caution": "Some of these results are doubtful; see the notes after them.", "structure": {"free_layer": {"layer_group_in_its_standard_setting": "p3m1", "cell": {"a": 4.18, "b": 4.18, "gamma": 120.0}, "columns": ["element", "x", "y", "height_Å"], "atoms": [["Sr", 0.0, 0.0, -1.936], ["Ca", 0.0, 0.0, 1.936], ["Ir", 0.3333, 0.6667, 0.153], ["Si", 0.6667, 0.3333, 0.143]], "relaxed_in": "r²SCAN+rVV10"}, "bulk_crystal": {"cell": {"a": 4.104, "c": 23.994}, "sites": [["Sr", "3a", 0, 0, 0], ["Ca", "3a", 0, 0, 0.1731], ["Ir", "3a", 0, 0, 0.4244], ["Si", "3a", 0, 0, 0.7585]], "relaxed_in": "r²SCAN+rVV10", "starting_structure": "a calculated one from the Alexandria database"}}, "values": {"exfoliation_energy_meV_per_Å2": 50.5, "exfoliation_energy_meV_per_atom": 184, "layer_band_gap_eV": 0.0, "layer_states_at_fermi_level_per_eV_per_atom": 0.67, "layer_work_function_eV": [3.16, 2.69], "layer_step_in_vacuum_level_eV": 0.47, "layer_magnetic_order": "ferromagnetic", "layer_net_moment_μB_per_formula_unit": 0.37, "layer_thickness_between_outermost_nuclei_Å": 3.87, "layer_strain_when_freed_percent": 1.8, "layer_spacing_in_the_crystal_Å": 8.0, "shortest_contact_between_layers_Å": 4.52}, "ground_state": {"method": "r²SCAN+rVV10", "program": "dft", "energy_above_hull_meV_per_atom": 56, "magnetic_order": "none"}, "notes_on_the_results": {"notes": ["Those differ slightly, which adds to the error of any difference between the runs, and can by itself fail a check.", "Unlike the crystal, the free layer has moments, from a start with parallel spins, which alone was tried.", "The shortest contact between the crystal's layers is Sr–Ca, which may be partly a chemical bond, unlike those in the van der Waals crystals of our tests."]}, "run_times": {"this_property": ["r²SCAN+rVV10 single point, 3 runs (4 atoms, 1,764 k-points): 43 to 52 s each on 4 vCPUs (AMD EPYC), summing to 2.5 min.", "r²SCAN+rVV10 single point (4 atoms, 1,764 k-points): 16 s on 16 vCPUs (AMD EPYC).", "r²SCAN+rVV10 single point, 4 runs (4 atoms, cell with vacuum): from 20 s (196 k-points) to 4.4 min (169 k-points, spin-polarised) on 4 vCPUs (AMD EPYC), summing to 10 min.", "r²SCAN+rVV10 relaxation in a fixed cell, 4 runs (4 atoms, 196 k-points, spin-polarised, cell with vacuum): from 67 s (3 steps) to 2.9 min (4 steps) on 16 vCPUs (AMD EPYC), summing to 6.9 min.", "r²SCAN+rVV10 single point with band energies (4 atoms, 169 k-points, bands at 115 k-points, spin-polarised, cell with vacuum): 41 s on 16 vCPUs (AMD EPYC).", "Together these used 2.9 vCPU-hours."]}}